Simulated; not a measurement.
{"formula": "Ba5V3O12F", "space_group": "P6_3/m", "property": "point defect", "of": {"defect": "F on O's site", "site": ["O", "12i", 0.0918, 0.3466, 0.5765]}, "method": {"name": "r²SCAN supercell at one k-point, searched from several starting structures in PBEsol, relaxed in VASP, given its energies by single points in our DFT code, corrected for its size, and set against HSE06's band edges", "program": "VASP 6.6.1 for the supercells' structures, with our DFT code for their energies, our DFT code for the band edges and the permittivity, and pydefect 0.10.1 for the correction", "known_error": "This sort of defect wasn't checked systematically, but donors' levels deeper than 0.1 eV were 0.4 eV from measured ones on average, and anion vacancies' 0.6 eV; formation energies were 0.5 eV off for Schottky and Frenkel pairs, nearly all in halides, and a like calculation of neutral oxygen vacancies was 0.8 eV off. All those tests but the oxygen vacancies' had VASP's energies for the supercells, and not our DFT code's. The cells weren't relaxed again in our DFT code, which would usually change the energies only slightly. A capture's relaxation and emission peak are more sensitive to that."}, "notes": ["Each charge's spin was chosen at a k-point that splits degenerate levels, and in PBEsol unless another came close there, so a higher one may be the true one. Only the nearest neighbours are listed, so longer bonds may be left out. In such a compound of V, HSE06's gap may be too wide as well as too narrow, and the levels' depths err with it. The edges' error also passes into the formation energies of charged states, and of those with a shallow or localised carrier.", "The remaining notes are on the crystal's structure and ground state.", "In our tests on thirteen oxides of pentavalent V, the gap in r²SCAN was from 13% narrower than the measured one to 30% wider, and more often wider."], "caution": "Some of these results are doubtful; see the notes after them.", "structure": {"cell": {"a": 10.448, "c": 7.871}, "sites": [["Ba", "4f", "1/3", "2/3", 0.0006], ["Ba", "6h", 0.0151, 0.2552, 0.25], ["V", "6h", 0.4015, 0.3677, 0.25], ["O", "6h", 0.1549, 0.6739, 0.25], ["O", "6h", 0.5339, 0.1249, 0.25], ["O", "12i", 0.0918, 0.3466, 0.5765], ["F", "2a", 0, 0, 0.25]], "relaxed_in": "r²SCAN", "starting_structure": "a calculated one from the Materials Cloud three-dimensional crystals database, as copied in the data set Massive Atomic Diversity"}, "values": {"host_band_gap_eV": 5.68, "stable_charges": [1, 0], "further_charges_may_be_stable": true, "transition_levels": [{"charges": "+1/0", "above_valence_band_eV": 3.95, "below_conduction_band_eV": 1.73}], "formation_energy_with_fermi_level_at_valence_band_top_eV": {"+1": -2.77, "0": 1.18}, "formation_energy_with_fermi_level_in_mid_gap_eV": 0.07, "growth_for_these_energies": {"favours_the_defect": "most", "chemical_potentials_from_elements_at_0_K_eV": {"F": -5.48, "O": -4.49}, "in_equilibrium_with": ["solid BaF₂ from the Materials Project", "solid Ba₅V₅O₁₄ from the Materials Project", "solid BaV₁₃O₁₈ from the Materials Project"]}, "opposite_growth": {"chemical_potentials_from_elements_at_0_K_eV": {"F": -4.11, "O": -1.1}, "in_equilibrium_with": ["O₂ gas at 1000 K and 1 bar", "solid Ba₃V₂O₈ from the Materials Project", "solid BaO from the Materials Project"], "adds_to_formation_energy_eV": 2.03}, "unpaired_electrons": {"+1": 0, "0": 1}, "capture_of_a_carrier": {"charge_before": 0, "captures": "hole", "zero_phonon_line_eV": 3.95, "relaxation_energy_eV": 1.26, "mean_phonon_energy_meV": 70, "huang_rhys_factor": 18.0, "classical_barrier_to_nonradiative_capture_eV": 1.42, "emission_peak_if_radiative_eV": 2.68, "emission_width_at_300_K_eV": 0.75}}, "ground_state": {"method": "r²SCAN", "program": "our DFT code", "energy_above_hull_meV_per_atom": 0, "magnetic_order": "none"}, "notes_on_the_results": {"notes": ["Charges from +1 to −1 were calculated, in a supercell of 84 atoms whose images lie 10.4 Å apart. There, at one mean-value k-point, away from Γ, VASP relaxed 14 defect structures with PBEsol, and then, with r²SCAN, the best at each charge that the defect held. A relaxation stops, often at its first step in the second functional, once it is predicted to gain under 4 meV more in the first or 8 meV in the second, and that gain is counted. One that runs out of steps may have up to 50 meV left. The size correction (after Kumagai and Oba) uses a static permittivity of 10.0 to 10.6 by axis. Of three sites it is on the one that is lowest at a charge of +1, by 0.03 and 0.09 eV in PBEsol. Its other charges were started only there, and on another site its levels may differ.", "Aligned by the mean electrostatic potential, HSE06's valence-band top lies 0.71 eV below r²SCAN's, and its conduction-band bottom 0.56 eV above r²SCAN's, whose gap is 4.41 eV with the supercell's settings. Unless it is said below, a deep level stays put while those edges move, so its depth changes by that edge's shift.", "The formation energies and levels are from single points in our DFT code with r²SCAN, at the same k-point, on the structures that VASP relaxed: the perfect cell's and the defect's at charges of +1, 0 and −1. The elements' energies are our DFT code's too, as the chemical potentials are. The structures, the spins, the orbitals that decide which states count and the relaxation that follows a capture are VASP's. So are r²SCAN's own gap and band edges above, and the energy by which the perfect crystal traps a carrier, which therefore compares only roughly with the energies here.", "At a charge of +1, it has 1 V at 1.83 Å, where O had 1 V at 1.71 Å. At a charge of 0, with one unpaired electron and 85% of the atoms' spin on one V, it has 1 V at 1.93 Å and 1 Ba at 2.70 Å, where O had 1 V at 1.71 Å and 1 Ba at 2.72 Å. At a charge of −1, with two unpaired electrons and 87% of the atoms' spin on one V, it has 1 V at 2.29 Å and 3 Ba at 2.62 to 2.90 Å, where O had 1 V at 1.71 Å and 3 Ba at 2.72 to 3.08 Å.", "At a charge of 0 the defect can capture a hole from the valence-band top, which frees 3.95 eV. The atoms then move, by 3.3 amu^½ Å in mass-weighted distance, and give 1.26 eV to phonons, so the emission peaks at 2.68 eV. Of that relaxation, 0.28 eV is the correction for the cell's size, mostly for the ions' polarisation beyond it. The motion and its forces are only those within the cell. By the forces that set off that motion, the phonons' mean energy is 70 meV, and so the Huang–Rhys factor is 18. That makes the band 0.70 eV wide at half its height in the cold, and 0.75 eV at 300 K. The two states' parabolas cross 1.4 eV up, which is the classical barrier to capture without light. Any error in HSE06's gap passes into these energies. Stiff modes rule the phonons' mean energy, so the Huang–Rhys factor is a lower bound. The hole is taken from its band's edge, though by this method it first traps itself in this crystal, by 0.62 eV, which would lower the zero-phonon line by as much. In our tests in GaN, this method's emission peaks were 0.15 to 0.9 eV too low.", "The spin isn't settled, since with no unpaired electrons the charge of −1 lies only about 0.08 eV higher than with two.", "At a charge of −1, but for the move of the conduction-band bottom to HSE06's, electrons are bound hardly more deeply than in the perfect crystal, if at all, and may lie on the host. So that charge isn't counted. Whether a charge more negative than 0 is stable isn't known, since that turns on an energy that this method can't give.", "These numbers aren't settled, and are only for information. With the Fermi level at the valence-band top, the formation energy came out at 6.40 eV at a charge of −1. Counted from the valence-band top, the runs put the level (0/−1) at 5.22 eV.", "F₂ and O₂ are taken as no richer than at 1000 K and 1 bar, and all else is at 0 K. With the Fermi level less than 2.77 eV above the valence-band top its energy is below zero, so it would form until it had pushed the Fermi level back."]}, "run_times": {"this_property": ["Our DFT code, r²SCAN single point (42 atoms, 3×3×3 k-mesh): 34 s on 4 vCPUs (Intel Xeon).", "Our DFT code, HSE06 single point with band energies (42 atoms, 12 k-points, bands at 2 k-points): 5.6 min on 16 vCPUs (Intel Xeon).", "Our DFT code, r²SCAN single point with band energies (42 atoms, 36 k-points, bands at 4 k-points): 8 s on 16 vCPUs (AMD EPYC).", "Our DFT code, r²SCAN DFPT Γ-point phonons, permittivity and Born charges with their ground state (42 atoms, 3×3×3 k-mesh, further k-points of its own for the field's response): 3.0 min on 16 vCPUs (AMD EPYC).", "pydefect, finite-size charge corrections, 16 runs: 2 to 3 s each on 4 vCPUs, summing to 41 s.", "Our DFT code, r²SCAN single point, 4 runs (84 atoms, 1 k-point): from 29 s (charged cell) to 3.5 min (spin-polarised, charged cell) on 4 vCPUs (Intel Xeon), summing to 7.1 min.", "Its runs, timed or not, include those on the perfect crystal, and any on an element, but not those behind its hull of competing phases."]}}